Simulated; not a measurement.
{"formula": "SrCaPtAu", "space_group": "F-43m", "property": "Bader charges", "method": {"name": "r²SCAN, with Bader's analysis of the density", "program": "our DFT code", "known_error": "In our tests on over 100 crystals, our DFT code's and VASP's mean charges of an element differed by 0.01 e in the median, and by about 0.3 e at most, in perchlorates, where our DFT code's match a calculation with all the electrons."}, "notes": ["A Bader charge is not an oxidation state: in a salt it's usually smaller, and in an alloy it also counts how the atoms share the space.", "Our own script averages the atoms' charges, and gives any maximum of the density on a bond between two like atoms of a non-metal or metalloid to those atoms.", "Electrons between the atoms, as in an electride, count as an atom's unless the density has a maximum there.", "The values leave out spin–orbit coupling."], "values": {"mean_charges_e": {"Sr": 1.34, "Ca": 1.39, "Pt": -1.56, "Au": -1.17}, "mean_basin_volumes_Å3": {"Sr": 17.6, "Ca": 13.9, "Pt": 33.5, "Au": 31.3}}, "structure": {"cell": {"a": 7.277}, "sites": [["Sr", "4a", 0, 0, 0], ["Ca", "4b", 0.5, 0.5, 0.5], ["Pt", "4c", 0.25, 0.25, 0.25], ["Au", "4d", 0.75, 0.75, 0.75]], "relaxed_in": "r²SCAN", "starting_structure": "a calculated one from the Alexandria database"}, "ground_state": {"method": "r²SCAN", "program": "our DFT code", "energy_above_hull_meV_per_atom": 81, "magnetic_order": "none"}, "run_times": {"this_property": ["Our DFT code, r²SCAN single point with Bader charges (4 atoms, 13×13×13 k-mesh): 17 s on 4 vCPUs (Intel Xeon)."]}}